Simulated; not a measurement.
{"series": "Ir(MeCp)(cod)* → Ir(cyclo[CCH2CH2CHCHCH2CH2CH])(MeCp)* + H* (MeCp is methylcyclopentadienyl, C6H7) (cod is 1,5-cyclooctadiene, C8H12), on the clean faces of conductors", "what_changes": "the face", "about": "These values are gathered from the members' own records, and the series may have further members that aren't given here. A pair of members is compared in the methods that have both. The methods disagree on it if two put it in opposite orders, each by more than any stated margin, and it's otherwise too close to tell if one is within that margin. Signs are counted likewise. A percentage is null where the mean size is within the margin. Agreement between methods doesn't show that they're right.", "quantities": [{"quantity": "the reaction's energy, in eV", "methods_and_checks": ["Plane-wave PAW DFT. rev-vdW-DF2 made the structures and vibrations, from starts that learned potentials proposed, and r²SCAN+rVV10, optB88-vdW and RPBE are single points on those structures. optB88-vdW is close kin to rev-vdW-DF2, so their agreement shows little, and RPBE has no dispersion, so it binds large fragments too weakly. A star marks what is adsorbed. Each fragment is alone in its cell on a clean face, where a film that grows is crowded and rough. Energies are electronic, with no zero-point energy unless they say so. Against 9 binding energies of H, O and small molecules on Ru, Rh and Ir, derived from measurements, the mean absolute error was 0.33 eV (29% of the mean size) in rev-vdW-DF2, 0.49 (43%) in r²SCAN+rVV10, 0.33 (29%) in optB88-vdW and 0.29 (25%) in RPBE. In rev-vdW-DF2, all of them were too strong. RPBE's error is mostly that of NH₃ and two alkanes, which it binds too weakly or not at all. In rev-vdW-DF2, 7 differences between them of over 0.2 eV (0.61 on average) were 25% off, and 100% had the right sign. So rev-vdW-DF2 missed our pass mark (0.2 eV and 25%, with differences under 50% off and 85% right in sign). Trends between faces are barely tested. No measured case had a halogen, a precursor or a large ligand, or was on Mo or a compound. In all 26 whole reactions that were checked against tabulated enthalpies (of metal halides, carbonyls and RuO₄), all four methods put the way from the gaseous precursor to the film too far uphill, by a mean 1.6 to 1.9 eV a molecule (47% to 57% of the mean size). Their spread doesn't show this error, and how it's shared among the steps is unknown."], "members": [{"member": "Ir(100)", "note": "Ir(MeCp)(cod)* is taken as it lands from the gas, with no full bond from its Ir to the slab. A form with one may be much lower, and may be the one in which it lands on another face. Ir(cyclo[CCH2CH2CHCHCH2CH2CH])(MeCp)* has a ring that lies on the slab, and holds its Ir by only one carbon, so it's well on the way to splitting.", "rev-vdW-DF2": -3.46, "r²SCAN+rVV10": -3.86, "optB88-vdW": -3.24, "RPBE": -2.0}, {"member": "Ir(111)", "note": "Ir(MeCp)(cod)* is taken as it lands from the gas, with no full bond from its Ir to the slab. A form with one may be much lower, and may be the one in which it lands on another face. Ir(cyclo[CCH2CH2CHCHCH2CH2CH])(MeCp)* has a ring that lies on the slab, and holds its Ir by only one carbon, so it's well on the way to splitting.", "rev-vdW-DF2": -2.64, "r²SCAN+rVV10": -3.0, "optB88-vdW": -2.48, "RPBE": -1.18}, {"member": "Ir(211)", "note": "Ir(MeCp)(cod)* has a ring that lies on the slab, and holds its Ir by only one carbon, so it's well on the way to splitting. Ir(cyclo[CCH2CH2CHCHCH2CH2CH])(MeCp)* has a ring that lies on the slab, and holds its Ir by only one carbon, so it's well on the way to splitting.", "rev-vdW-DF2": -1.44, "r²SCAN+rVV10": -1.69, "optB88-vdW": -1.32, "RPBE": -1.44}], "agreement": {"margin": 0.05, "all methods but RPBE": {"on_each_member's_sign": {"agree": 3, "disagree": 0}, "on_each_pair's_order": {"agree": 3, "disagree": 0}}, "all methods": {"on_each_member's_sign": {"agree": 3, "disagree": 0}, "on_each_pair's_order": {"agree": 2, "disagree": 1}}, "r²SCAN+rVV10 against rev-vdW-DF2": {"on_each_member's_sign": {"agree": 3, "disagree": 0}, "on_each_pair's_order": {"agree": 3, "disagree": 0}, "mean_difference": -0.337, "mean_absolute_difference_as_percent_of_the_mean_size": 13.4, "mean_absolute_difference_in_changes_between_members_as_percent_of_their_mean_size": 7.4}, "optB88-vdW against rev-vdW-DF2": {"on_each_member's_sign": {"agree": 3, "disagree": 0}, "on_each_pair's_order": {"agree": 3, "disagree": 0}, "mean_difference": 0.167, "mean_absolute_difference_as_percent_of_the_mean_size": 6.6, "mean_absolute_difference_in_changes_between_members_as_percent_of_their_mean_size": 5.0}, "RPBE against rev-vdW-DF2": {"on_each_member's_sign": {"agree": 3, "disagree": 0}, "on_each_pair's_order": {"agree": 2, "disagree": 1}, "mean_difference": 0.973, "mean_absolute_difference_as_percent_of_the_mean_size": 38.7, "mean_absolute_difference_in_changes_between_members_as_percent_of_their_mean_size": 72.3}}}, {"quantity": "the barrier, as the rise from the reactants to the highest of them, the top and the products, in eV", "methods_and_checks": ["Plane-wave PAW DFT. rev-vdW-DF2 made the structures and vibrations, from starts that learned potentials proposed, and r²SCAN+rVV10, optB88-vdW and RPBE are single points on those structures. optB88-vdW is close kin to rev-vdW-DF2, so their agreement shows little, and RPBE has no dispersion, so it binds large fragments too weakly. A star marks what is adsorbed. Each fragment is alone in its cell on a clean face, where a film that grows is crowded and rough. Energies are electronic, with no zero-point energy unless they say so. Against 15 barriers of small molecules on Ru, Rh, Ir and NiAl, derived from measurements (three are those of functionals that match molecular beams, one of them RPBE), the mean absolute error was 0.41 eV (46% of the mean size) in rev-vdW-DF2, 0.50 (55%) in r²SCAN+rVV10, 0.35 (39%) in optB88-vdW and 0.16 (18%) in RPBE. On average rev-vdW-DF2 put the 7 from the gas 0.56 eV (77%) too low, the 5 splittings on the surface 0.29 eV (31%) too low and the 3 recombinations 0.28 eV (22%) too high. In rev-vdW-DF2, 29 differences between them of over 0.2 eV (0.87 on average) were 58% off, and 86% had the right sign. So rev-vdW-DF2 missed our pass mark (0.2 eV and 25%, with differences under 50% off and 85% right in sign). RPBE met it. Trends between faces are barely tested. No measured case had a halogen, a precursor or a large ligand, or was on Mo or a silicide. In all 26 whole reactions that were checked against tabulated enthalpies (of metal halides, carbonyls and RuO₄), all four methods put the way from the gaseous precursor to the film too far uphill, by a mean 1.6 to 1.9 eV a molecule (47% to 57% of the mean size). Their spread doesn't show this error, and how it's shared among the steps is unknown."], "members": [{"member": "Ir(100)", "note": "Ir(MeCp)(cod)* is taken as it lands from the gas, with no full bond from its Ir to the slab. A form with one may be much lower, and may be the one in which it lands on another face. Ir(cyclo[CCH2CH2CHCHCH2CH2CH])(MeCp)* has a ring that lies on the slab, and holds its Ir by only one carbon, so it's well on the way to splitting.", "rev-vdW-DF2": 0.65, "r²SCAN+rVV10": 0.58, "optB88-vdW": 0.67, "RPBE": 0.94}, {"member": "Ir(111)", "note": "In DFT a rough band between a minimum of the reactants and one of the products showed no saddle above both, so the top is the highest minimum on it. Ir(MeCp)(cod)* is taken as it lands from the gas, with no full bond from its Ir to the slab. A form with one may be much lower, and may be the one in which it lands on another face. Ir(cyclo[CCH2CH2CHCHCH2CH2CH])(MeCp)* has a ring that lies on the slab, and holds its Ir by only one carbon, so it's well on the way to splitting.", "r²SCAN+rVV10": 0.13, "optB88-vdW": 0.55, "RPBE": 1.57}, {"member": "Ir(211)", "note": "Ir(MeCp)(cod)* has a ring that lies on the slab, and holds its Ir by only one carbon, so it's well on the way to splitting. Ir(cyclo[CCH2CH2CHCHCH2CH2CH])(MeCp)* has a ring that lies on the slab, and holds its Ir by only one carbon, so it's well on the way to splitting.", "rev-vdW-DF2": 0.33, "r²SCAN+rVV10": 0.28, "optB88-vdW": 0.44, "RPBE": 0.38}]}]}